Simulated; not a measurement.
{"formula": "Cs2SiSe3", "space_group": "C2/m", "property": "Bader charges", "method": {"name": "r²SCAN+rVV10, with Bader's analysis of the density", "program": "our DFT code", "known_error": "In our tests on over 100 crystals, our DFT code's and VASP's mean charges of an element differed by 0.01 e in the median, and by about 0.3 e at most, in perchlorates, where our DFT code's match a calculation with all the electrons."}, "notes": ["Sites are numbered by element in the order of the structure's list, and are given only where an element's atoms differ by 0.05 e or more.", "A Bader charge is not an oxidation state: in a salt it's usually smaller, and in an alloy it also counts how the atoms share the space.", "Our own script averages the atoms' charges, and gives any maximum of the density on a bond between two like atoms of a non-metal or metalloid to those atoms.", "The remaining notes are on the crystal's structure and ground state.", "The gap in r²SCAN+rVV10 is typically 20 to 30% too narrow, by our tests."], "structure": {"cell": {"a": 13.979, "b": 7.361, "c": 10.169, "beta": 123.95}, "sites": [["Cs", "4i", 0.0825, 0, 0.36], ["Cs", "4i", 0.2978, 0, 0.1821], ["Si", "4i", 0.387, 0, 0.822], ["Se", "4g", 0, 0.2654, 0], ["Se", "4i", 0.2118, 0, 0.776], ["Se", "4i", 0.3937, 0, 0.6092]], "relaxed_in": "r²SCAN+rVV10", "starting_structure": "a calculated one, made by putting other elements into a structure from the Materials Project or the Crystallography Open Database and relaxing it with the learned potential PET-OMat"}, "values": {"mean_charges_e": {"Cs": 0.8, "Si": 2.22, "Se": -1.27}, "charges_of_unlike_sites_e": {"Se1": -1.23, "Se2": -1.31, "Se3": -1.29}, "mean_basin_volumes_Å3": {"Cs": 39.7, "Si": 8.8, "Se": 42.6}}, "ground_state": {"method": "r²SCAN+rVV10", "program": "our DFT code", "energy_above_hull_meV_per_atom": 0, "magnetic_order": "none"}, "run_times": {"this_property": ["Our DFT code, r²SCAN+rVV10 single point with Bader charges (12 atoms, 100 k-points): 9 s on 16 vCPUs (AMD EPYC)."]}}